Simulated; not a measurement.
{"formula": "TiAl", "space_group": "P4/mmm", "property": "pair of antisites", "of": {"defect": "Al and Ti on each other's sites", "charge": 0}, "method": {"name": "r²SCAN supercell, relaxed in a fixed cell", "program": "dft", "known_error": "It wasn't checked against measurement; in seven tests a larger cell changed it by up to 0.34 eV, and may change it by more where the two atoms aren't neighbours or leave their sites."}, "caution": "The crystal's structure or ground state is in some doubt; see the notes after the results.", "structure": {"cell": {"a": 2.81, "c": 4.075}, "sites": [["Ti", "1a", 0, 0, 0], ["Al", "1d", 0.5, 0.5, 0.5]], "relaxed_in": "r²SCAN", "starting_structure": "a calculated one from the Materials Project"}, "values": {"energy_to_exchange_two_nearby_atoms_eV": null}, "ground_state": {"method": "r²SCAN", "program": "dft", "energy_above_hull_meV_per_atom": 0, "magnetic_order": "antiferromagnetic", "kind_of_order_is_decided_in_this_method": false}, "notes_on_the_results": {"notes": ["Its energy isn't settled. Its run on the final, finer k-points didn't finish, which leaves only its energy on the relaxation's. In a supercell of 48 atoms that repeats every 9.4 Å, the calculation gave 1.16 eV for the exchange of Al–Ti (2.85 Å). The cell's net moment changed by 2.99 μB. A lone swap's energy in this crystal may be very different, so nothing here counts as a value. A learned potential (PET-OMat) gave DFT its first guess.", "The remaining notes are on the crystal's structure and ground state.", "The magnetic order is undecided, since the lowest states are too close to rank with confidence. Only some starts reach its moments, and DFT often gives such a metal moments that the real one lacks, so this one's may not be real."]}, "run_times": {"this_property": ["The learned potential PET-OMat, relaxations of a supercell with an antisite pair (48 atoms, 1 defect position): 38 s on 16 vCPUs (AMD EPYC).", "r²SCAN relaxation in a fixed cell, with its SCF unconverged (48 atoms, 3×3×3 k-mesh, spin-polarised): 12 min on 16 vCPUs (Intel Xeon).", "r²SCAN relaxation in a fixed cell (48 atoms, 3×3×3 k-mesh, spin-polarised, 4 steps): 39 min on 32 vCPUs (Intel Xeon).", "r²SCAN relaxation in a fixed cell (48 atoms, 3×3×3 k-mesh, spin-polarised, 4 steps): 6.1 min on 16 vCPUs (AMD EPYC).", "r²SCAN single point, 2 runs (spin-polarised): 72 s (4 atoms, 2,520 k-points) and 22 min (48 atoms, 3×3×3 k-mesh) on 16 vCPUs (AMD EPYC).", "r²SCAN single point (4 atoms, 324 k-points, spin-polarised): 14 s on 4 vCPUs (AMD EPYC).", "r²SCAN single point, with its SCF unconverged (48 atoms, 210 k-points, spin-polarised): 3.8 h on 16 vCPUs (AMD EPYC).", "r²SCAN single point, out of memory (48 atoms, 210 k-points, spin-polarised): 2 s on 32 vCPUs (AMD EPYC).", "r²SCAN single point, unfinished (48 atoms, 210 k-points, spin-polarised): 5.0 h on 16 vCPUs (AMD EPYC).", "Together these used 173 vCPU-hours.", "Its runs, timed or not, include those on the perfect crystal."]}}